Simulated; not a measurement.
{"formula": "ZnVP2O7", "space_group": "P-1", "property": "orbital make-up of the electronic states", "method": {"name": "r²SCAN+U (U = 1 eV on V), with Löwdin's projections of the states", "program": "our DFT code", "known_error": "In our tests on eleven compounds of Cr to Ni, VASP's U, which acts on other orbitals than our DFT code's, gave the d states 1 to 9 points more of the valence edge, in one made the lowest empty state another band's, and moved the d states' centre up by up to 0.4 eV and the anion's p down by up to 0.6 in the five where those were compared, while another choice of orbitals often changes a share by 10 to 60% of itself."}, "notes": ["Our DFT code projects the states on free atoms' orbitals, made orthogonal by Löwdin's method, and our own script averages over energy, so counts and shares are approximate.", "A shell's centre is the mean energy of the middle 80% of its filled states, over all its element's atoms, and its marks are the means around their 10% and 90% points. Its count includes its share of the bonds, so a formally empty shell has one too.", "What a shell has below the lowest energy that is counted, as in the 2s bands of N, O and F, is left out, so its count can be short.", "In our tests against measurement (in arXiv:1505.05245 and arXiv:2007.11150), r²SCAN put the d states of Zn and Cd 1.6 to 3.2 eV too high.", "Energies are from the valence-band top, and states are counted down to −12 eV, or −17 for Zn 3d. A shell may have gaps between its marks, so its centre is a mean and needn't be a level. Weight in a distant band can pull a mark far out, and the centre too.", "The U lowers the filled states of the shell that it acts on and raises the empty ones, so these figures depend on its size.", "The shares of the highest filled and the lowest empty state are means over any states that are degenerate with them. Those within 0.3 eV can differ, since a flatter band nearby can outweigh that state.", "The remaining notes are on the crystal's structure and ground state.", "In our tests on oxides, the gap in r²SCAN with a U missed measured ones by 0.5 eV on average, and was about as often too wide as too narrow.", "r²SCAN+U can choose the wrong magnetic order, or give one to a crystal that really has none."], "caution": "Some of these results are doubtful; see the notes after them.", "structure": {"cell": {"a": 6.417, "b": 6.512, "c": 6.605, "alpha": 80.8, "beta": 64.6, "gamma": 80.1}, "sites": [["Zn", "2i", 0.1953, 0.161, 0.3675], ["V", "2i", 0.3906, 0.331, 0.7297], ["P", "2i", 0.1404, 0.6183, 0.1922], ["P", "2i", 0.2743, 0.8415, 0.7401], ["O", "2i", 0.108, 0.3642, 0.6255], ["O", "2i", 0.1017, 0.758, 0.9832], ["O", "2i", 0.1077, 0.9416, 0.6325], ["O", "2i", 0.2269, 0.3934, 0.1209], ["O", "2i", 0.3039, 0.7219, 0.2366], ["O", "2i", 0.4285, 0.9899, 0.7511], ["O", "2i", 0.4289, 0.6513, 0.6285]], "relaxed_in": "r²SCAN+U (U = 1 eV on V)", "starting_structure": "a calculated one from the Materials Project"}, "values": {"filled_shells": {"Zn 3d": {"electrons_per_atom": 10.0, "centre_eV": -7.4, "lower_mark_eV": -8.5, "upper_mark_eV": -5.7}, "V 3d": {"electrons_per_atom": 3.4, "centre_eV": -0.83, "lower_mark_eV": -6.1, "upper_mark_eV": 0.0}, "P 3p": {"electrons_per_atom": 1.0, "centre_eV": -8.16, "lower_mark_eV": -9.7, "upper_mark_eV": -5.3}, "O 2p": {"electrons_per_atom": 4.9, "centre_eV": -6.02, "lower_mark_eV": -9.2, "upper_mark_eV": -3.8}}, "shares_within_0.3_eV_of_the_valence_band_top_percent": {"V 3d": 90, "O 2p": 7, "P 3p": 1, "the rest": 2}, "shares_within_0.3_eV_of_the_conduction_band_bottom_percent": {"O 2p": 5, "P 3p": 3, "V 3d": 1, "the rest": 90}, "shares_of_the_highest_filled_state_percent": {"V 3d": 88, "O 2p": 10, "the rest": 1}, "shares_of_the_lowest_empty_state_percent": {"O 2p": 3, "P 3p": 3, "V 3d": 2, "the rest": 92}, "other_spins_edge_below_the_valence_band_top_eV": 3.15, "other_spins_edge_above_the_conduction_band_bottom_eV": 0.1, "top_and_bottom_have_opposite_spins": false}, "ground_state": {"method": "r²SCAN+U", "program": "our DFT code", "energy_above_hull_meV_per_atom": 48, "magnetic_order": "ferromagnetic", "kind_of_order_is_decided_in_this_method": false}, "notes_on_the_results": {"notes": ["The rest of the states lies in shells that aren't named, such as most elements' outer s, or in no orbital, as between the atoms. At the conduction-band bottom it is so large that the named shells are a poor description. Most metals' empty p shells aren't projected on, so their neighbours' counts and shares take in part of that weight.", "The remaining notes are on the crystal's structure and ground state.", "Another structure of this formula, one from the Materials Project in space group P2_1/c, lies 34 meV per atom below the crystal.", "The magnetic order is undecided, since the lowest states are too close to rank with confidence.", "The gap depends on the order: in r²SCAN+U and on the same k-points, another state, with opposed spins and no net moment, has a gap that is 0.06 eV wider."]}, "run_times": {"this_property": ["Our DFT code, r²SCAN+U single point with density of states (22 atoms, 100 k-points, 900-point k-mesh for the density of states, spin-polarised): 2.6 min on 16 vCPUs (AMD EPYC)."]}}